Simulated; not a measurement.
{"formula": "Ca4PdZn3", "space_group": "Pmm2", "property": "relaxed structure and formation energy", "method": {"name": "r²SCAN", "program": "dft", "known_error": "On alloys and other crystals with few anions or none in our tests, it missed measured formation enthalpies by 0.05 eV per atom and volumes by 1.5% on average. Its competing phases and elements may have used one too. Put on one zero, their energies agreed within 0.13 meV per atom in nine of ten, but about one magnetic run in fifty ended in another state."}, "notes": ["A learned potential took the relaxation's first steps, and DFT finished it. No distortion of lower symmetry was looked for, except any that an order of spins or orbitals brings, so the crystal may be unstable against one.", "The hull is built from a list of measured and predicted phases of these elements, in the same method. Most of those were relaxed by a learned potential and then loosely by DFT, which in a few left the potential's cell as it was.", "In our tests the cohesive energies of 22 transition metals missed by 0.4 eV per atom on average, and a compound carries its elements' errors in proportion.", "The states at the Fermi level are averaged over about 0.1 eV.", "A label such as Ca1 counts that element's sites, in the structure's order.", "Our list of phases has no other structure of this formula, so none was compared."], "structure": {"cell": {"a": 4.177, "b": 4.375, "c": 11.137}, "sites": [["Ca", "1a", 0, 0, 0], ["Ca", "1b", 0, 0.5, 0.2988], ["Ca", "1c", 0.5, 0, 0.5171], ["Ca", "1d", 0.5, 0.5, 0.7939], ["Pd", "1a", 0, 0, 0.715], ["Zn", "1b", 0, 0.5, 0.5922], ["Zn", "1c", 0.5, 0, 0.2144], ["Zn", "1d", 0.5, 0.5, 0.0892]], "relaxed_in": "r²SCAN", "before_relaxation": {"source": "a calculated one from the Alexandria database", "space_group": "Pmm2", "cell": {"a": 4.14, "b": 4.443, "c": 11.202}, "sites": [["Ca", "1a", 0, 0, 0], ["Ca", "1b", 0, 0.5, 0.2989], ["Ca", "1c", 0.5, 0, 0.5167], ["Ca", "1d", 0.5, 0.5, 0.7943], ["Pd", "1a", 0, 0, 0.7171], ["Zn", "1b", 0, 0.5, 0.5901], ["Zn", "1c", 0.5, 0, 0.217], ["Zn", "1d", 0.5, 0.5, 0.0876]]}}, "values": {"formation_energy_eV_per_atom": -0.385, "energy_above_hull_meV_per_atom": 6, "cohesive_energy_eV_per_atom": 2.49, "band_gap_eV": 0.0, "states_at_fermi_level_per_eV_per_atom": 0.66, "unenhanced_sommerfeld_coefficient_mJ_per_K2_per_mol_of_atoms": 1.56, "density_g_per_cm3": 3.78, "volume_Å3_per_atom": 25.44, "magnetic_order": "none", "dimensions_of_bonding": 3, "is_polar": true, "nearest_neighbours_Å": {"Pd–Zn": 2.58, "Zn–Zn": 2.59, "Ca–Pd": 3.04, "Ca–Zn": 3.07}, "neighbours": {"Ca1": "6 Zn (2 at 3.17 and 4 at 3.18 Å), 1 Pd at 3.17 Å and 4 Ca at 3.80 Å", "Ca2": "7 Zn (2 at 3.13, 4 at 3.17 and 1 at 3.27 Å) and 6 Ca (4 at 3.88 and 2 at 3.98 Å)", "Ca3": "2 Pd at 3.04 Å, 5 Zn (4 at 3.14 and 1 at 3.37 Å) and 6 Ca (2 at 3.78 and 4 at 3.88 Å)", "Ca4": "3 Zn (2 at 3.07 and 1 at 3.29 Å), 4 Pd at 3.15 Å and 6 Ca (2 at 3.78 and 4 at 3.80 Å)", "Pd": "2 Zn at 2.58 Å (116° apart) and 7 Ca (2 at 3.04, 4 at 3.15 and 1 at 3.17 Å)", "Zn1": "2 Pd at 2.58 Å (116° apart) and 7 Ca (2 at 3.07, 4 at 3.14 and 1 at 3.27 Å)", "Zn2 and Zn3": "2 Zn at 2.59 Å (115° apart) and 7 Ca at 3.13 to 3.37 Å"}, "lowest_mixture_of_other_formulas": [{"formula": "CaZn2", "space_group": "Imma", "share_of_atoms": 0.562, "formation_energy_eV_per_atom": -0.318, "structure_is_from": "the Materials Project"}, {"formula": "Ca5Pd2", "space_group": "C2/c", "share_of_atoms": 0.438, "formation_energy_eV_per_atom": -0.484, "structure_is_from": "the Materials Project"}], "energy_above_that_mixture_meV_per_atom": 6}, "notes_on_the_results": {"notes": ["The formation energy is relative to fcc Ca, fcc Pd (ferromagnetic in r²SCAN, unlike the real metal; the moments lower it by about 10 meV per atom) and hcp Zn.", "The relaxed crystal is itself among the listed phases, one from Alexandria.", "No lower state came from starting with parallel or opposed spins."]}, "run_times": {"relaxation_and_ground_state": ["The learned potential PET-MAD, first guess at the structure, which DFT may not use (8 atoms): 14 s on 4 vCPUs (AMD EPYC).", "r²SCAN single point, 10 runs (8 atoms): from 16 s (192 k-points, light settings) to 68 s (50 k-points, spin-polarised) on 4 vCPUs (AMD EPYC), summing to 7.0 min.", "r²SCAN single point, 2 runs (16 atoms, 96 k-points, spin-polarised, light settings): 43 s each on 16 vCPUs (AMD EPYC).", "r²SCAN relaxation, 2 runs (8 atoms): 15 s (196 k-points, 6 steps) and 30 s (432 k-points, 5 steps) on 16 vCPUs.", "r²SCAN single point with band energies (8 atoms, 240 k-points, bands at 219 k-points): 13 s on 16 vCPUs (AMD EPYC).", "Together these used 68 vCPU-minutes."]}}